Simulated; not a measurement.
{"formula": "Co2FeGa", "space_group": "Fm-3m", "property": "relaxed structure and ground state", "method": {"name": "AM05", "program": "VASP 6.6.1", "in_general": "The crystal is relaxed with density functional theory in VASP, a plane-wave PAW code, using AM05, a GGA functional, with spin. DFT starts from a learned potential's guess (PET-MAD or PET-OMat) where that lies near the starting structure, and from the starting structure too where the guess goes far. A few collinear magnetic orders are tried wherever a moment survives, and the relaxation keeps the starting symmetry unless such an order lowers it. All this is at 0 K, for perfectly ordered crystals, without zero-point energy, spin–orbit coupling, a Hubbard U or long-range dispersion forces. VASP gives the energies, forces and stresses, and our own optimiser moves the atoms and the cell, with the stress corrected for the finite cutoff."}, "structure": {"cell": {"a": 5.63}, "sites": [["Co", "8c", 0.25, 0.25, 0.25], ["Fe", "4a", 0, 0, 0], ["Ga", "4b", 0.5, 0.5, 0.5]], "relaxed_in": "AM05", "starting_structure": "a measured one from the Crystallography Open Database", "before_relaxation": {"space_group": "Fm-3m", "cell": {"a": 5.737}, "sites": [["Co", "8c", 0.25, 0.25, 0.25], ["Fe", "4a", 0, 0, 0], ["Ga", "4b", 0.5, 0.5, 0.5]]}}, "values": {"volume_Å3_per_atom": 11.15, "density_g_per_cm3": 9.06, "formation_energy_eV_per_atom": -0.231, "band_gap_eV": 0.0, "magnetic_order": "ferromagnetic", "net_spin_moment_μB_per_formula_unit": 4.97, "largest_atomic_spin_moment_μB": 2.73}, "measured": ["Measured at an unlisted temperature: a = 5.737 Å (Buschow et al., Journal of Magnetism and Magnetic Materials 38, 1, 1983; COD 1524168). The relaxed volume is 5.5% smaller."], "notes_on_the_results": {"notes": ["Relaxed Co₂FeGa: space group Fm-3m, 4 atoms in the primitive cell, 11.15 Å³ per atom, 9.06 g/cm³", "Neighbours: Co has 4 Fe at 2.44 Å, 4 Ga at 2.44 Å and 6 Co at 2.81 Å. Fe has 8 Co at 2.44 Å and 6 Ga at 2.81 Å. Ga has 8 Co at 2.44 Å and 6 Fe at 2.81 Å. The shortest Fe–Fe distance is 3.98 Å and Ga–Ga 3.98 Å.", "Formation energy: −0.231 eV per atom, from ferromagnetic hcp Co (space group P6_3/mmc), hcp Fe (space group P6_3/mmc, antiferromagnetic in AM05, unlike the real metal; AM05 puts this form 46 meV per atom lower than bcc Fe) and α-Ga (space group Cmce).", "Magnetism: ferromagnetic, with a net moment of 4.97 μB per formula unit (μ₀M = 1.299 T). The moments within atomic spheres, whose radii are about 0.4 of each atom's shortest bond and so grow with it, are Co 1.18, Fe 2.73, Ga −0.03 μB.", "This is the lowest state found from nine collinear starts. On the structure relaxed from parallel spins, rougher runs with fewer k-points give the states these energies in meV per Co or Fe atom, by the share of pairs that are opposed: parallel, 0; 1/4 of Co–Fe at 2.44 Å, 1/3 of Co–Co at 2.81 Å and half of Fe–Fe at 3.98 Å (0.9 μB on Co), +110; 1/4 of Co–Fe at 2.44 Å, half of Co–Co at 2.81 Å and half of Fe–Fe at 3.98 Å (0.8 μB on Co), +128. With each relaxed and with the full k-points, the best other state of short period lies 127 meV per Co or Fe atom higher. An order that turns over less often, as with two layers up and two down, or unevenly, as with one spin in four, lies closer to parallel spins, at +110 meV per Co or Fe atom in the rougher runs, but isn't counted as the best other state. The list leaves out further states, from +146 up.", "Band gap (AM05): none, so it is a metal. Its electrons could fill whole bands, but these overlap the next by at least 1.48 eV. The density of states at the Fermi level, averaged over about 0.1 eV, is 0.29 per eV per atom. Its spin polarisation is 49%, in favour of the majority spin."]}, "run_times": {"this_calculation": ["VASP, AM05 single point, 11 runs: from 19 s (4 atoms, 8×8×8 k-mesh, light settings) to 2.9 min (8 atoms, 256 k-points, spin-polarised, light settings) on 16 vCPUs, summing to 15 min.", "VASP, AM05 single point (16 atoms, 128 k-points, spin-polarised, light settings): 3.6 min on 32 vCPUs (AMD EPYC).", "The learned potential PET-OMat, finite-difference Hessian to precondition DFT's relaxation, 4 runs: from 11 s to 12 s (both of those: 4 atoms) on 4 vCPUs (AMD EPYC), summing to 45 s.", "VASP, AM05 relaxation, 4 runs (spin-polarised): from 83 s (4 atoms, 432 k-points, 3 steps) to 4.9 min (8 atoms, 256 k-points, 4 steps) on 16 vCPUs (AMD EPYC), summing to 14 min.", "VASP, AM05 single point with band energies (4 atoms, 14×14×14 k-mesh, bands at 96 k-points, spin-polarised): 76 s on 16 vCPUs (AMD EPYC).", "Together these used 9.8 vCPU-hours."]}}